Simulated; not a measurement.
{"material": "amorphous Si₆₄P₂₃Al₁₃ oxide", "family": "silicate glasses and oxynitrides", "design": {"base": "Si", "second": "P", "second_percent": 23, "third": "Al", "third_percent": 13, "fourth": null, "fourth_percent": 0, "nitrogen": 0}, "nominal_atomic_percent": {"Al": 4.26, "O": 67.21, "P": 7.54, "Si": 20.98}, "method": "One cell of this glass, which learned potentials quenched from the melt and DFT then relaxed. One cell's values scatter about the glass's. Springs kept the hot anions from pairing. So fast a quench leaves more disorder than a real glass has, and the composition may really crystallise or unmix. VASP then calculated the cells in r²SCAN+rVV10 at one k-point, without spin. A cell counts as relaxed if no force is over 0.15 eV/Å. A learned potential proposes how the ions follow a strain or a field, and directions in which it slides are pinned. That can leave one cell's modulus a fifth too high. The moduli are Voigt's averages, an upper bound. Neighbours are counted within 1.32 times the cation's usual distance to its three nearest anions, and their means are over the cations. The mean bond length averages each kind of bond's median. The formation energy is from the elements' crystals and molecules, whose runs had their own cutoff and k-meshes, with no correction. The electrons' responses are plain r²SCAN's. The spectrum is of independent electrons on a finer mesh, with the empty bands raised by HSE06's shift. Tauc's line is fitted where α is 30,000 to 200,000 per cm, and no gap is given where it ends well below the cells' lowest transitions. The index is at 633 nm, from ε∞ in a finite field, with that spectrum's dispersion.", "check_against_measurements": {"summary": "Against measurements on dense films and bulk glasses of oxides and oxynitrides, this method's mean error, and its root-mean-square error in a change, were: density 1% low and 5% (45 cases); Young's modulus 18% low and 21% (29 cases); index 1% high and 3% (34 cases); dielectric constant κ 3% low and 37% (76 cases); Tauc gap 13% low and 23% (31 cases, and 1 with no value). Over amorphous materials of all sorts, they were 1% high and 2% for 50 bond lengths, and 1% high and 13% for 53 coordination numbers. No formation energy or thermal conductivity was compared.", "properties": {"density": {"bar": "met", "least_change_taken_as_resolved": "12%"}, "Young's modulus": {"bar": "missed, with an error in a change of 21% (23% among films), against a bar of 11% and 64% for predicting no change", "least_change_taken_as_resolved": "26%"}, "refractive index": {"bar": "missed, with an error in a change of 4.1% among films, against a bar of 3.5% and 19% for predicting no change", "least_change_taken_as_resolved": "7%"}, "dielectric constant κ": {"bar": "missed, with an error in a change of 37% (45% among films), against a bar of 15% and 90% for predicting no change", "least_change_taken_as_resolved": "57%"}, "Tauc gap": {"bar": "missed, with an error in a change of 23%, against a bar of 9% and 39% for predicting no change", "least_change_taken_as_resolved": "26%"}, "mean bond length": {"bar": "missed, with an error in a change of 2.7% among films, against a bar of 2% and 22% for predicting no change", "least_change_taken_as_resolved": "4%"}, "mean coordination number": {"bar": "missed, with an error in a change of 13% (15% among films), against a bar of 10% and 69% for predicting no change", "least_change_taken_as_resolved": "17%"}}}, "atoms_in_the_cell": {"Al": 5, "O": 67, "P": 7, "Si": 21}, "density_g_per_cm3": 2.472, "youngs_modulus_gpa": 78.066, "mean_coordination": 4.03, "mean_bond_length_angstrom": 1.625, "formation_energy_ev_per_atom": -2.829, "bulk_modulus_gpa": 44.428, "shear_modulus_gpa": 32.335, "failures": [], "structure_from_the_learned_potential": {"cubic_cell_side_angstrom": 11.047, "positions_angstrom": {"Al": [[3.988, 3.698, 5.208], [2.607, 5.326, 10.473], [10.268, 6.256, 5.726], [0.098, 6.579, 8.949], [1.403, 4.808, 4.44]], "O": [[0.137, 9.51, 4.524], [5.905, 4.618, 7.968], [10.265, 2.962, 7.6], [3.823, 4.582, 9.344], [10.557, 10.433, 6.823], [9.546, 7.716, 6.28], [2.673, 0.358, 0.538], [10.069, 5.719, 10.141], [4.342, 7.052, 2.775], [3.01, 2.222, 4.808], [1.538, 10.333, 2.583], [8.849, 1.442, 2.324], [0.731, 6.244, 4.983], [4.748, 0.253, 2.18], [7.116, 5.31, 4.585], [4.228, 7.613, 5.465], [5.446, 3.383, 4.402], [3.777, 0.327, 8.37], [7.802, 9.331, 7.305], [7.992, 2.675, 4.5], [8.278, 4.51, 0.272], [7.717, 10.833, 0.752], [7.308, 7.955, 4.959], [0.05, 10.901, 0.538], [3.209, 5.313, 4.551], [3.957, 3.62, 6.98], [2.946, 6.554, 0.631], [5.275, 9.393, 6.972], [6.389, 9.318, 2.438], [9.059, 8.685, 2.346], [5.114, 2.475, 8.95], [9.373, 1.502, 10.894], [7.726, 8.22, 0.228], [1.474, 10.193, 8.42], [7.211, 2.254, 0.596], [5.008, 0.265, 10.656], [1.124, 4.286, 2.853], [9.339, 6.612, 3.918], [9.751, 6.168, 1.471], [10.62, 5.597, 7.543], [10.564, 3.887, 0.855], [0.407, 7.857, 2.485], [1.946, 1.383, 6.948], [2.082, 3.941, 0.358], [2.399, 8.157, 3.943], [3.876, 9.11, 0.986], [0.703, 1.033, 4.902], [8.423, 4.533, 8.154], [7.217, 6.947, 2.482], [0.628, 1.661, 9.882], [6.103, 8.72, 9.293], [1.023, 1.908, 1.861], [1.135, 3.459, 5.619], [2.914, 10.007, 6.235], [6.382, 0.204, 8.479], [7.114, 6.275, 9.656], [5.411, 7.186, 0.326], [6.834, 0.473, 3.791], [9.397, 4.673, 5.818], [7.239, 3.932, 2.428], [10.09, 10.717, 9.343], [1.651, 6.151, 9.346], [7.225, 6.734, 7.157], [4.806, 9.996, 4.441], [5.75, 4.265, 0.361], [9.29, 0.341, 4.704], [10.745, 8.258, 8.649]], "P": [[9.729, 4.277, 7.28], [1.683, 2.039, 5.569], [7.002, 3.803, 0.915], [9.74, 5.078, 0.393], [8.278, 1.116, 0.902], [10.665, 0.716, 10.329], [4.625, 3.837, 8.345]], "Si": [[9.956, 7.355, 2.568], [6.921, 3.803, 4.043], [8.248, 1.213, 3.867], [1.34, 0.394, 1.416], [7.654, 6.698, 4.002], [5.698, 10.531, 3.226], [5.058, 0.849, 9.163], [8.007, 7.972, 6.453], [2.521, 10.967, 7.496], [6.416, 9.692, 8.048], [4.097, 10.712, 0.813], [1.151, 8.984, 3.385], [4.277, 9.229, 5.748], [4.083, 7.479, 1.187], [7.545, 8.427, 1.806], [6.556, 7.605, 10.359], [3.505, 6.973, 4.156], [7.192, 5.564, 8.236], [10.952, 9.779, 8.269], [1.067, 3.501, 1.47], [10.685, 10.835, 5.286]]}}, "structure_relaxed_by_dft": {"cubic_cell_side_angstrom": 11.059, "positions_angstrom": {"Al": [[3.988, 3.704, 5.216], [2.622, 5.323, 10.484], [10.278, 6.265, 5.732], [0.08, 6.581, 8.966], [1.402, 4.813, 4.455]], "O": [[0.15, 9.52, 4.537], [5.921, 4.61, 8.01], [10.268, 2.964, 7.584], [3.819, 4.584, 9.337], [10.548, 10.451, 6.827], [9.546, 7.717, 6.291], [2.669, 0.347, 0.536], [10.053, 5.751, 10.169], [4.35, 7.05, 2.78], [3.015, 2.217, 4.827], [1.524, 10.352, 2.582], [8.86, 1.453, 2.299], [0.733, 6.254, 4.994], [4.738, 0.244, 2.196], [7.128, 5.311, 4.572], [4.223, 7.625, 5.476], [5.449, 3.383, 4.422], [3.77, 0.32, 8.392], [7.797, 9.338, 7.311], [8.011, 2.687, 4.471], [8.308, 4.509, 0.315], [7.711, 10.855, 0.745], [7.306, 7.961, 4.966], [0.045, 10.921, 0.527], [3.21, 5.314, 4.564], [3.985, 3.625, 6.986], [2.981, 6.56, 0.609], [5.263, 9.384, 7.008], [6.398, 9.326, 2.434], [9.072, 8.699, 2.37], [5.1, 2.476, 8.958], [9.379, 1.494, 10.893], [7.769, 8.229, 0.234], [1.461, 10.203, 8.419], [7.23, 2.268, 0.579], [5.011, 0.271, 10.674], [1.121, 4.285, 2.87], [9.351, 6.622, 3.937], [9.77, 6.165, 1.496], [10.622, 5.6, 7.559], [10.603, 3.917, 0.841], [0.409, 7.865, 2.492], [1.944, 1.388, 6.962], [2.118, 3.945, 0.38], [2.411, 8.172, 3.934], [3.89, 9.118, 0.994], [0.712, 1.031, 4.923], [8.438, 4.541, 8.162], [7.237, 6.953, 2.482], [0.613, 1.656, 9.871], [6.129, 8.739, 9.322], [1.011, 1.914, 1.851], [1.139, 3.457, 5.626], [2.92, 10.037, 6.233], [6.376, 0.208, 8.485], [7.137, 6.289, 9.674], [5.455, 7.21, 0.354], [6.855, 0.476, 3.768], [9.408, 4.684, 5.827], [7.177, 3.927, 2.409], [10.094, 10.725, 9.352], [1.624, 6.14, 9.387], [7.226, 6.729, 7.162], [4.844, 10.004, 4.468], [5.784, 4.279, 0.289], [9.315, 0.346, 4.679], [10.743, 8.261, 8.652]], "P": [[9.738, 4.285, 7.287], [1.688, 2.04, 5.583], [7.005, 3.81, 0.894], [9.755, 5.096, 0.405], [8.28, 1.121, 0.885], [10.67, 0.715, 10.331], [4.633, 3.839, 8.355]], "Si": [[9.97, 7.363, 2.585], [6.917, 3.804, 4.034], [8.267, 1.219, 3.848], [1.335, 0.397, 1.413], [7.662, 6.706, 4.006], [5.708, 10.54, 3.231], [5.054, 0.85, 9.178], [8.005, 7.976, 6.462], [2.519, 10.981, 7.506], [6.415, 9.703, 8.064], [4.099, 10.723, 0.818], [1.157, 8.997, 3.387], [4.283, 9.24, 5.765], [4.106, 7.488, 1.191], [7.563, 8.44, 1.812], [6.587, 7.622, 10.382], [3.51, 6.978, 4.163], [7.203, 5.568, 8.255], [10.951, 9.786, 8.269], [1.08, 3.511, 1.478], [10.697, 10.848, 5.287]]}}, "run_times": ["melt and quench on the learned potential PET-MAD-S 1.6 (with VASP's single points, to correct its pressure), 6 runs (100 to 101 atoms): 6,013 to 10,061 s each on 4 vCPUs (AMD EPYC, Intel Xeon).", "r²SCAN+rVV10 relaxation in VASP, 6 runs (100 to 101 atoms): 260 to 424 s each on 16 vCPUs (AMD EPYC, Intel Xeon).", "r²SCAN response to a field in VASP, 4 runs (100 to 101 atoms): 620 to 3,693 s each on 16 vCPUs (AMD EPYC, Intel Xeon).", "r²SCAN+rVV10 force constants in VASP, 4 runs (100 to 101 atoms): 391 to 942 s each on 16 vCPUs (AMD EPYC).", "r²SCAN+rVV10 elastic constants in VASP, 6 runs (100 to 101 atoms): 615 to 5,719 s each on 16 vCPUs (AMD EPYC, Intel Xeon).", "HSE06 levels in VASP, 4 runs (100 to 101 atoms): 122 to 150 s each on 16 vCPUs (AMD EPYC, Intel Xeon).", "r²SCAN optical spectrum in VASP, 4 runs (100 to 101 atoms): 339 to 977 s each on 16 vCPUs (AMD EPYC, Intel Xeon).", "r²SCAN response to a field in VASP (again, by damped steps, as the Born charges had missed their sum rule), 2 runs (100 to 101 atoms): 1,234 to 1,350 s each on 16 vCPUs (AMD EPYC)."]}